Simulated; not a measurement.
{"formula": "Ba3Zn2Bi2Sb2", "space_group": "C2/m", "property": "orbital make-up of the electronic states", "method": {"name": "r²SCAN+rVV10, with Löwdin's projections of the states", "program": "our DFT code", "known_error": "In our tests on 61 crystals, our DFT code and VASP agreed within 0.05 eV on a centre and 1 point on a share nine times in ten, but another choice of orbitals often changes a share by 10 to 60% of itself, and typically moves a centre by 0.1 eV, or by 0.3 for an early metal's d and 0.7 for a metal's p."}, "notes": ["Our DFT code projects the states on free atoms' orbitals, made orthogonal by Löwdin's method, and our own script averages over energy, so counts and shares are approximate.", "A shell's centre is the mean energy of the middle 80% of its filled states, over all its element's atoms, and its marks are the means around their 10% and 90% points. Its count includes its share of the bonds, so a formally empty shell has one too.", "In our tests against measurement (in arXiv:1505.05245 and arXiv:2007.11150), r²SCAN put the d states of Zn and Cd 1.6 to 3.2 eV too high.", "Energies are from the Fermi level, and states are counted down to −17 eV. A shell may have gaps between its marks, so its centre is a mean and needn't be a level. Weight in a distant band can pull a mark far out, and the centre too.", "Densities of states are of both spins, and are converged to about 5%, except beside narrow peaks and in dips. Those at the Fermi level are averaged over about 0.1 eV, so beside a steep edge they take in its tail.", "The rest of the states lies in shells that aren't named, such as most elements' outer s, or in no orbital, as between the atoms. Most metals' empty p shells aren't projected on, so their neighbours' counts and shares take in part of that weight.", "The empty d shell of Ba is projected on for the shares, and not for the counts.", "The d shell of Ba is wide enough to take in part of the neighbours' states, so its weight at the Fermi level can be too high.", "These states are calculated without spin–orbit coupling, which would split Ba 5p, Bi 6p and Sb 5p."], "structure": {"cell": {"a": 17.979, "b": 4.838, "c": 7.654, "beta": 113.34}, "sites": [["Ba", "2a", 0, 0, 0], ["Ba", "4i", 0.1411, 0, 0.6015], ["Zn", "4i", 0.3346, 0, 0.0416], ["Bi", "4i", 0.2069, 0, 0.1757], ["Sb", "4i", 0.4932, 0, 0.3096]], "relaxed_in": "r²SCAN+rVV10", "starting_structure": "a calculated one from the Open Quantum Materials Database"}, "values": {"filled_shells": {"Ba 5p": {"electrons_per_atom": 6.0, "centre_eV": -13.8, "lower_mark_eV": -14.0, "upper_mark_eV": -13.3}, "Zn 3d": {"electrons_per_atom": 10.0, "centre_eV": -7.28, "lower_mark_eV": -7.4, "upper_mark_eV": -7.2}, "Bi 6s": {"electrons_per_atom": 1.9, "centre_eV": -10.54, "lower_mark_eV": -11.3, "upper_mark_eV": -8.2}, "Bi 6p": {"electrons_per_atom": 4.6, "centre_eV": -1.83, "lower_mark_eV": -4.4, "upper_mark_eV": -0.6}, "Sb 5s": {"electrons_per_atom": 1.8, "centre_eV": -9.12, "lower_mark_eV": -10.6, "upper_mark_eV": -6.1}, "Sb 5p": {"electrons_per_atom": 4.4, "centre_eV": -2.23, "lower_mark_eV": -5.3, "upper_mark_eV": -0.8}}, "states_at_the_fermi_level_per_eV_per_atom": 0.16, "mean_states_per_eV_per_atom_in_ranges_from_the_fermi_level": {"−1.5 to 0 eV": 0.55, "−0.3 to 0 eV": 0.21, "0 to 0.3 eV": 0.096, "0 to 1.5 eV": 0.23}, "shares_at_the_fermi_level_percent": {"Bi 6p": 36, "Sb 5p": 32, "Ba 5d": 23, "Sb 5s": 2, "Zn 3d": 1, "the rest": 6}, "states_at_the_fermi_level_per_eV_per_atom_of_its_element": {"Ba 5d": 0.11, "Zn 3d": 0.006, "Bi 6s": 0.003, "Bi 6p": 0.26, "Sb 5s": 0.015, "Sb 5p": 0.24}}, "ground_state": {"method": "r²SCAN+rVV10", "program": "our DFT code", "energy_above_hull_meV_per_atom": 29, "magnetic_order": "none"}, "notes_on_the_results": {"notes": ["Within 1.5 eV of the Fermi level the density of states, per eV and atom and averaged over about 0.1 eV, is highest (1.03) at −0.95 eV. It stays above half of that from −2.43 to −0.63 eV, which reaches beyond those 1.5 eV. Within 1.5 eV of the Fermi level it is lowest (0.075) at +0.30 eV."]}, "run_times": {"this_property": ["Our DFT code, r²SCAN+rVV10 single point with density of states, 2 runs (9 atoms, 320 k-points, 1,960-point k-mesh for the density of states): 79 to 89 s each on 16 vCPUs (AMD EPYC).", "Of these, the runs added for the analysis of the shells (methods run: r²SCAN+rVV10) used 21 vCPU-minutes.", "Of these, the runs added for the analysis of the Fermi level (methods run: r²SCAN+rVV10) used 24 vCPU-minutes.", "A calculation may also rest on runs that weren't added for it."]}}